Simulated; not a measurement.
{"step": "TiBr* + H* → Ti* + HBr*", "face": "γ-TiAl(110)", "about": "Part of a network of reactions for the thermal atomic layer deposition of TiAl on itself. The slab was cut from the crystal at rev-vdW-DF2's lattice (a = 2.808, c = 4.064 Å), and is 8.4 Å thick, with its lowest 57% of atoms held and Al outermost. Its indices are those of the usual four-atom cell, whose a is √2 times that one. In rev-vdW-DF2 it had the lowest surface energy, by only 1 to 3%, of 8 endings of 5 low-index faces that aren't polar, each in its smallest cell, at chemical potentials midway between those of the film's equilibria with its two neighbouring solids. In rev-vdW-DF2's tests of this slab with Cl, CO and an adatom, a finer k-mesh than the energies' moved an energy of adsorption by up to 0.02 eV (1.3%), a wider cell (where the site was the same) by 0.02 eV (1.4%), and more held layers by 0.09 eV (6.0%), where the percentages are of those energies' mean size. The film is taken to be this form of the crystal, though it may grow in another, or be amorphous. The clean slab has no moment in rev-vdW-DF2, but r²SCAN+rVV10 has a magnetic state that is 5 meV an atom lower, which isn't used.", "method": "Plane-wave PAW DFT in our DFT code. rev-vdW-DF2 made the structures and vibrations, from starts that learned potentials proposed, and r²SCAN+rVV10, optB88-vdW and RPBE are single points on those structures. optB88-vdW is close kin to rev-vdW-DF2, so their agreement shows little, and RPBE has no dispersion, so it binds large fragments too weakly. A star marks what is adsorbed. Each fragment is alone in its cell on a clean face, where a film that grows is crowded and rough. Energies are electronic, with no zero-point energy unless they say so. The slab is Al48Ti36, with its lowest 48 atoms held, in a cell of 1.37 nm² by 25 Å, with a dipole correction. Its k-mesh is 2×2 shifted for structures and 3×3 for energies, which are extrapolated from a Gaussian smearing of 0.2 eV. Each energy had a search for lower electronic states. rev-vdW-DF2's also tested for a magnet, and the other methods have spin only where it found one. Wavenumbers are with the slab held still, so by the reduced mass the stretch of a bond to one of its atoms is too low, by up to about half where that atom is much the lighter. Reactants and products are each at their lowest found, and apart, from runs that aren't among those timed here. Atoms count as bonded within 1.22 times the sum of their covalent radii plus 0.1 Å, and hollows of different stacking aren't told apart.", "search": "The learned potential PET-MAD began 36 scans and 80 guesses with the bonds half made, and refined the lowest, which it also tried at 24 other places. Another learned potential climbed from 32 copies of the lowest tops. DFT tried 4 of the lowest paths, and a lower one may exist. Moves between sites and conformers are taken to be faster than the step. One calculator jumped between all these structures, which is the likely cause of any warning on its trajectory's energy.", "known_errors": ["Against 15 barriers of small molecules on Ru, Rh, Ir and NiAl, derived from measurements (three are those of functionals that match molecular beams, one of them RPBE), the mean absolute error was 0.41 eV (46% of the mean size) in rev-vdW-DF2, 0.50 (55%) in r²SCAN+rVV10, 0.35 (39%) in optB88-vdW and 0.16 (18%) in RPBE. On average rev-vdW-DF2 put the 7 from the gas 0.56 eV (77%) too low, the 5 splittings on the surface 0.29 eV (31%) too low and the 3 recombinations 0.28 eV (22%) too high. In rev-vdW-DF2, 29 differences between them of over 0.2 eV (0.87 on average) were 58% off, and 86% had the right sign. So rev-vdW-DF2 missed our pass mark (0.2 eV and 25%, with differences under 50% off and 85% right in sign). RPBE met it. Trends between faces are barely tested. No measured case had a halogen, a precursor or a large ligand, or was on Mo or a silicide.", "In all 26 whole reactions that were checked against tabulated enthalpies (of metal halides, carbonyls and RuO₄), all four methods put the way from the gaseous precursor to the film too far uphill, by a mean 1.6 to 1.9 eV a molecule (47% to 57% of the mean size). Their spread doesn't show this error, and how it's shared among the steps is unknown.", "A random 162 steps were searched again on PET-MAD alone, about three times as hard and from another seed. In rev-vdW-DF2 its top was over 0.1 eV lower (about 14% of a typical barrier) in 24, and that much higher in 11. Only 10 of the lower ones were converged saddles that lead to the products, and those were at most 0.5 eV lower.", "As a test of the program alone, VASP made r²SCAN+rVV10 single points on the same structures for 1099 steps of smaller fragments without spin. Its barriers differed from our DFT code's by a mean 0.004 eV (0.6% of their mean size), and by at most 0.03."], "outcome": "On the lowest proposed path DFT couldn't converge this step's saddle, so the barrier is only an estimate, which may be too high or too low. The top is no stationary point: DFT relaxed it with its reacting coordinates held where PET-MAD's path was highest, and with springs on any other bond within the adsorbate that was about to part. ", "reaction_energy_eV": {"rev-vdW-DF2": 2.58, "r²SCAN+rVV10": 2.8, "optB88-vdW": 2.61, "RPBE": 2.43, "range": "0.37 eV, 14% of their mean size (0.22 eV without RPBE)", "signs": "agree"}, "in_rev-vdW-DF2": {"apart": {"TiBr*": "Ti to 4 Al and 1 Ti; Br to 1 Al", "H*": "H to 1 Al and 2 Ti", "Ti*": "Ti to 4 Al and 1 Ti", "HBr*": "no bond to the slab"}, "at_the_top": {"bonds_to_the_slab_Å": {"Ti1–Ti(s)": [2.45], "Ti1–Al(s)": [2.73, 2.74, 2.75, 2.75]}, "own_bonds_Å": {"Br2–H3": 1.5}, "bader_charge_e": 0.37, "bader_charges_e": {"Ti1": 0.52, "Br2": -0.25, "H3": 0.1}, "work_function_eV": {"clean": 4.29, "with_it": 4.25}, "d_band_centre_of_the_bonded_atoms_when_clean_eV": 1.13, "moment_of_the_cell_μB": 0.58, "largest_move_of_a_slab_atom_Å": 0.11, "wavenumbers_cm-1": "3 20 36 127 186 190 331 343 1834", "structure_Å": "Ti1 0.00 0.00 1.04; Br2 -3.70 1.98 3.24; H3 -4.04 1.94 1.78; Ti(s) 0.01 0.00 -1.41; Al(s) 2.14 -1.40 0.03; Al(s) -2.13 -1.40 0.02; Al(s) 2.13 1.40 0.03; Al(s) -2.11 1.39 -0.01"}}, "doubts": ["Some of these results are doubtful; see the notes after them."], "notes_on_the_results": {"doubts": ["TiBr* has a moment, but r²SCAN+rVV10 would make the whole slab a magnet. So that method ran without spin, and its energy includes rev-vdW-DF2's change with spin, of -0.04 eV.", "Ti* has a moment, but r²SCAN+rVV10 would make the whole slab a magnet. So that method ran without spin, and its energy includes rev-vdW-DF2's change with spin, of -0.03 eV.", "The top has a moment, but r²SCAN+rVV10 would make the whole slab a magnet. So that method ran without spin, and its energy includes rev-vdW-DF2's change with spin, of -0.04 eV."]}, "run_times": ["a search for a fragment's poses with the learned potential PET-MAD (86 atoms): 140 s on 16 vCPUs (Intel Xeon).", "a search for a step's saddles with the learned potential PET-MAD (87 atoms): 3,970 s on 16 vCPUs (AMD EPYC).", "rev-vdW-DF2 search for a saddle and its ends in our DFT code, with the learned potential PET-MAD choosing the steps, 2 runs (87 atoms): 242 to 3,745 s each on 16 vCPUs (AMD EPYC).", "rev-vdW-DF2 relaxation of a slab in our DFT code (84 atoms): 24 s on 16 vCPUs (AMD EPYC).", "rev-vdW-DF2 single point on a slab in our DFT code, with a search for lower electronic states, 4 runs (84 to 87 atoms): 22 to 386 s each on 16 vCPUs (AMD EPYC, Intel Xeon).", "r²SCAN+rVV10 single point on a slab in our DFT code, with a search for lower electronic states, 2 runs (84 to 87 atoms): 85 to 122 s each on 16 vCPUs (AMD EPYC).", "optB88-vdW single point on a slab in our DFT code, with a search for lower electronic states, 2 runs (84 to 87 atoms): 35 to 228 s each on 16 vCPUs (AMD EPYC).", "RPBE single point on a slab in our DFT code, with a search for lower electronic states, 2 runs (84 to 87 atoms): 26 to 360 s each on 16 vCPUs (AMD EPYC).", "searches for saddles and their ends with a learned potential, and not DFT (87 atoms): 10 s on one shared H100.", "rev-vdW-DF2 force constants of an adsorbate by finite differences in our DFT code (87 atoms): 505 s on 16 vCPUs (AMD EPYC)."]}